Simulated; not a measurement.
{"series": "CHC(CH)O* → CHCO* + CH*, on the clean faces of conductors", "what_changes": "the face", "about": "These values are gathered from the members' own records, and the series may have further members that aren't given here. A pair of members is compared in the methods that have both. The methods disagree on it if two put it in opposite orders, each by more than any stated margin, and it's otherwise too close to tell if one is within that margin. Signs are counted likewise. A percentage is null where the mean size is within the margin. Agreement between methods doesn't show that they're right.", "quantities": [{"quantity": "the reaction's energy, in eV", "methods_and_checks": ["Plane-wave PAW DFT. rev-vdW-DF2 made the structures and vibrations, from starts that learned potentials proposed, and r²SCAN+rVV10, optB88-vdW and RPBE are single points on those structures. optB88-vdW is close kin to rev-vdW-DF2, so their agreement shows little, and RPBE has no dispersion, so it binds large fragments too weakly. A star marks what is adsorbed. Each fragment is alone in its cell on a clean face, where a film that grows is crowded and rough. Energies are electronic, with no zero-point energy unless they say so. Against 9 binding energies of H, O and small molecules on Ru, Rh and Ir, derived from measurements, the mean absolute error was 0.33 eV (29% of the mean size) in rev-vdW-DF2, 0.49 (43%) in r²SCAN+rVV10, 0.33 (29%) in optB88-vdW and 0.29 (25%) in RPBE. In rev-vdW-DF2, all of them were too strong. RPBE's error is mostly that of NH₃ and two alkanes, which it binds too weakly or not at all. In rev-vdW-DF2, 7 differences between them of over 0.2 eV (0.61 on average) were 25% off, and 100% had the right sign. So rev-vdW-DF2 missed our pass mark (0.2 eV and 25%, with differences under 50% off and 85% right in sign). Trends between faces are barely tested. No measured case had a halogen, a precursor or a large ligand, or was on Mo or a compound."], "members": [{"member": "Ru(10-15)", "rev-vdW-DF2": -0.55, "r²SCAN+rVV10": -0.62, "optB88-vdW": -0.44, "RPBE": -0.58}, {"member": "RuAl(110)", "rev-vdW-DF2": -0.67, "r²SCAN+rVV10": -0.77, "optB88-vdW": -0.62, "RPBE": -0.46}], "agreement": {"margin": 0.05, "all methods but RPBE": {"on_each_member's_sign": {"agree": 2, "disagree": 0}, "on_each_pair's_order": {"agree": 1, "disagree": 0}}, "all methods": {"on_each_member's_sign": {"agree": 2, "disagree": 0}, "on_each_pair's_order": {"agree": 0, "disagree": 1}}, "r²SCAN+rVV10 against rev-vdW-DF2": {"on_each_member's_sign": {"agree": 2, "disagree": 0}, "on_each_pair's_order": {"agree": 1, "disagree": 0}, "mean_difference": -0.085, "mean_absolute_difference_as_percent_of_the_mean_size": 13.9, "mean_absolute_difference_in_changes_between_members_as_percent_of_their_mean_size": 25.0}, "optB88-vdW against rev-vdW-DF2": {"on_each_member's_sign": {"agree": 2, "disagree": 0}, "on_each_pair's_order": {"agree": 1, "disagree": 0}, "mean_difference": 0.08, "mean_absolute_difference_as_percent_of_the_mean_size": 13.1, "mean_absolute_difference_in_changes_between_members_as_percent_of_their_mean_size": 50.0}, "RPBE against rev-vdW-DF2": {"on_each_member's_sign": {"agree": 2, "disagree": 0}, "on_each_pair's_order": {"agree": 0, "disagree": 1}, "mean_difference": 0.09, "mean_absolute_difference_as_percent_of_the_mean_size": 19.7, "mean_absolute_difference_in_changes_between_members_as_percent_of_their_mean_size": 200.0}}}, {"quantity": "the barrier, as the rise from the reactants to the highest of them, the top and the products, in eV", "methods_and_checks": ["Plane-wave PAW DFT. rev-vdW-DF2 made the structures and vibrations, from starts that learned potentials proposed, and r²SCAN+rVV10, optB88-vdW and RPBE are single points on those structures. optB88-vdW is close kin to rev-vdW-DF2, so their agreement shows little, and RPBE has no dispersion, so it binds large fragments too weakly. A star marks what is adsorbed. Each fragment is alone in its cell on a clean face, where a film that grows is crowded and rough. Energies are electronic, with no zero-point energy unless they say so. Against 15 barriers of small molecules on Ru, Rh, Ir and NiAl, derived from measurements (three are those of functionals that match molecular beams, one of them RPBE), the mean absolute error was 0.41 eV (46% of the mean size) in rev-vdW-DF2, 0.50 (55%) in r²SCAN+rVV10, 0.35 (39%) in optB88-vdW and 0.16 (18%) in RPBE. On average rev-vdW-DF2 put the 7 from the gas 0.56 eV (77%) too low, the 5 splittings on the surface 0.29 eV (31%) too low and the 3 recombinations 0.28 eV (22%) too high. In rev-vdW-DF2, 29 differences between them of over 0.2 eV (0.87 on average) were 58% off, and 86% had the right sign. So rev-vdW-DF2 missed our pass mark (0.2 eV and 25%, with differences under 50% off and 85% right in sign). RPBE met it. Trends between faces are barely tested. No measured case had a halogen, a precursor or a large ligand, or was on Mo or a silicide."], "members": [{"member": "Ru(10-15)", "rev-vdW-DF2": 0.91, "r²SCAN+rVV10": 1.0, "optB88-vdW": 1.0, "RPBE": 0.89}, {"member": "RuAl(110)", "rev-vdW-DF2": 0.43, "r²SCAN+rVV10": 0.47, "optB88-vdW": 0.43, "RPBE": 0.43}], "agreement": {"margin": 0.05, "all methods but RPBE": {"on_each_member's_sign": {"agree": 2, "disagree": 0}, "on_each_pair's_order": {"agree": 1, "disagree": 0}}, "all methods": {"on_each_member's_sign": {"agree": 2, "disagree": 0}, "on_each_pair's_order": {"agree": 1, "disagree": 0}}, "r²SCAN+rVV10 against rev-vdW-DF2": {"on_each_member's_sign": {"agree": 2, "disagree": 0}, "on_each_pair's_order": {"agree": 1, "disagree": 0}, "mean_difference": 0.065, "mean_absolute_difference_as_percent_of_the_mean_size": 9.7, "mean_absolute_difference_in_changes_between_members_as_percent_of_their_mean_size": 10.4}, "optB88-vdW against rev-vdW-DF2": {"on_each_member's_sign": {"agree": 2, "disagree": 0}, "on_each_pair's_order": {"agree": 1, "disagree": 0}, "mean_difference": 0.045, "mean_absolute_difference_as_percent_of_the_mean_size": 6.7, "mean_absolute_difference_in_changes_between_members_as_percent_of_their_mean_size": 18.7}, "RPBE against rev-vdW-DF2": {"on_each_member's_sign": {"agree": 2, "disagree": 0}, "on_each_pair's_order": {"agree": 1, "disagree": 0}, "mean_difference": -0.01, "mean_absolute_difference_as_percent_of_the_mean_size": 1.5, "mean_absolute_difference_in_changes_between_members_as_percent_of_their_mean_size": 4.2}}}]}